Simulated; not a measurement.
{"formula": "Zn2MnTa2O8", "space_group": "C2/c", "property": "phonon spectrum", "method": {"name": "harmonic phonons by finite displacements in r²SCAN+U", "program": "The DFT code for the forces and phonopy 4.13 for the interpolation, with our own scripts for the force constants and sums", "known_error": "In our tests of r²SCAN on magnetic insulators, mostly with a U, the highest optical frequency at Γ, without any longitudinal shift, was typically 1% from the measured one and at worst 35% (17 crystals), and the entropy, which lacks the spins' part, up to 22% too low (4)."}, "notes": ["The force constants are from frozen waves at 9 distinct wavevectors, on a superlattice that is at least 11 Å across.", "The LO–TO splitting is from Born charges and ε∞ found by perturbation theory with PBEsol+U, on the crystal as relaxed in PBEsol+U, with a U of 3.9 eV on Mn, so the longitudinal modes and the highest frequency are less sure than the rest.", "The sums over the modes are given whether or not the crystal survives to each temperature, and leave out anharmonicity, thermal expansion and the spins' part.", "An instability between the calculated wavevectors could be missed, as could a weak one to a uniform strain.", "The Debye temperature is that of a Debye spectrum with the same mean frequency, and can lie far from the usual one, which rests on the sound waves.", "The dispersion's lines are in the reciprocal axes of the conventional cell, and run from Γ up to the wave that doubles the primitive cell. A point with * is interpolated, which is least sure for the lowest branches, and can make a real mode imaginary. At ζ = 0 the longitudinal modes have their shift for that direction.", "Wavevectors q are in the reciprocal axes of the conventional cell.", "The values leave out spin–orbit coupling.", "The remaining notes are on the crystal's structure and ground state.", "In our tests on oxides of divalent Mn or Ni, the gap in r²SCAN with a U was mostly too narrow, by up to 1.8 eV.", "r²SCAN+U can choose the wrong magnetic order, or give one to a crystal that really has none."], "values": {"has_imaginary_modes": false, "highest_frequency_cm-1": 850, "optical_frequencies_at_gamma_cm-1": [62, 64, 79, 97, 102, 110, 115, 115, 121, 122, 139, 150, 155, 158, 158, 161, 166, 168, 185, 185, 186, 188, 211, 214, 219, 224, 225, 239, 240, 262, 268, 269, 272, 276, 276, 286, 292, 298, 301, 310, 326, 327, 341, 381, 383, 386, 387, 410, 413, 426, 445, 471, 489, 501, 504, 504, 520, 526, 526, 535, 536, 552, 572, 606, 620, 630, 635, 639, 662, 671, 720, 789, 802, 806, 849], "frequencies_at_zone_boundary_cm-1": {"q = (1, 0, 0)": [28, 36, 46, 47, 77, 80, 89, 101, 109, 115, 118, 120, 123, 128, 150, 151, 155, 160, 165, 171, 178, 185, 190, 194, 198, 199, 203, 215, 235, 244, 256, 256, 259, 264, 265, 275, 282, 283, 290, 296, 297, 298, 319, 328, 336, 349, 378, 381, 386, 397, 410, 410, 439, 450, 469, 494, 500, 510, 517, 521, 521, 538, 544, 553, 556, 563, 594, 627, 632, 634, 665, 667, 720, 722, 790, 806, 829, 849], "q = (1/2, 1/2, 0)": [60, 65, 67, 73, 74, 86, 92, 101, 108, 113, 122, 128, 134, 138, 148, 150, 160, 165, 170, 181, 184, 188, 191, 200, 202, 203, 213, 219, 220, 225, 245, 251, 255, 256, 264, 269, 272, 279, 284, 285, 294, 324, 336, 342, 352, 354, 361, 374, 382, 389, 411, 420, 451, 454, 467, 468, 490, 520, 521, 527, 531, 542, 543, 546, 589, 603, 611, 618, 620, 627, 650, 661, 688, 735, 786, 814, 825, 846], "q = (0, 0, 1/2)": [65, 65, 79, 79, 92, 92, 96, 96, 104, 104, 117, 117, 128, 128, 140, 140, 141, 141, 171, 171, 174, 174, 196, 196, 200, 200, 216, 216, 220, 220, 240, 240, 250, 250, 272, 272, 284, 284, 299, 299, 313, 313, 335, 335, 344, 344, 374, 374, 386, 386, 409, 409, 435, 435, 474, 474, 502, 502, 516, 516, 533, 533, 563, 563, 585, 585, 608, 608, 649, 649, 665, 665, 704, 704, 801, 801, 827, 827], "q = (1, 0, 1/2)": [67, 67, 77, 77, 86, 86, 99, 99, 110, 110, 115, 115, 126, 126, 137, 137, 149, 149, 164, 164, 175, 175, 190, 190, 204, 204, 219, 219, 231, 231, 241, 241, 254, 254, 265, 265, 275, 275, 290, 290, 330, 330, 333, 333, 342, 342, 373, 373, 386, 386, 410, 410, 436, 436, 474, 474, 498, 498, 522, 522, 525, 525, 565, 565, 596, 596, 604, 604, 638, 638, 676, 676, 699, 699, 799, 799, 829, 829], "q = (1/2, 1/2, 1/2)": [79, 80, 84, 84, 90, 93, 96, 100, 108, 118, 120, 123, 132, 136, 140, 142, 143, 149, 158, 162, 186, 189, 197, 207, 208, 213, 215, 219, 224, 226, 238, 244, 252, 254, 268, 272, 284, 288, 301, 304, 318, 321, 326, 334, 346, 347, 354, 361, 372, 377, 414, 420, 438, 440, 484, 486, 508, 514, 516, 520, 524, 527, 545, 553, 560, 577, 630, 635, 636, 639, 664, 669, 699, 704, 796, 797, 831, 831]}, "dispersion_cm-1": {"(ζ, 0, 0)": {"ζ = 0": [0, 0, 0, 62, 64, 79, 97, 102, 112, 115, 120, 121, 122, 139, 150, 155, 158, 159, 161, 166, 182, 185, 186, 188, 197, 211, 214, 219, 224, 231, 240, 262, 264, 269, 272, 273, 276, 276, 292, 293, 297, 310, 326, 327, 332, 341, 383, 383, 386, 387, 410, 426, 438, 445, 471, 495, 501, 504, 517, 520, 526, 535, 536, 543, 552, 572, 606, 621, 630, 635, 662, 671, 714, 720, 789, 806, 828, 849], "ζ = 1/2*": [17, 21, 43, 56, 57, 80, 99, 100, 114, 115, 119, 123, 125, 125, 150, 152, 157, 159, 163, 169, 182, 184, 189, 192, 198, 200, 208, 219, 233, 238, 241, 261, 262, 267, 269, 274, 279, 281, 291, 291, 298, 306, 321, 327, 334, 346, 380, 382, 387, 391, 410, 419, 439, 448, 470, 494, 502, 505, 516, 522, 523, 536, 539, 547, 553, 568, 600, 625, 631, 634, 663, 670, 717, 722, 790, 806, 828, 849], "ζ = 1": [28, 36, 46, 47, 77, 80, 89, 101, 109, 115, 118, 120, 123, 128, 150, 151, 155, 160, 165, 171, 178, 185, 190, 194, 198, 199, 203, 215, 235, 244, 256, 256, 259, 264, 265, 275, 282, 283, 290, 296, 297, 298, 319, 328, 336, 349, 378, 381, 386, 397, 410, 410, 439, 450, 469, 494, 500, 510, 517, 521, 521, 538, 544, 553, 556, 563, 594, 627, 632, 634, 665, 667, 720, 722, 790, 806, 829, 849]}, "(0, ζ, 0)": {"ζ = 0": [0, 0, 0, 62, 64, 81, 97, 102, 110, 115, 115, 121, 122, 139, 150, 155, 158, 158, 161, 168, 168, 185, 185, 188, 195, 211, 214, 221, 225, 233, 239, 240, 262, 268, 269, 272, 276, 277, 286, 292, 297, 301, 313, 327, 341, 341, 381, 386, 387, 400, 410, 413, 445, 450, 489, 500, 501, 504, 504, 520, 526, 535, 536, 552, 562, 593, 606, 620, 630, 635, 639, 671, 711, 720, 802, 806, 820, 849], "ζ = 1/2*": [58, 65, 67, 74, 75, 89, 89, 100, 110, 111, 122, 127, 136, 137, 147, 151, 158, 167, 170, 181, 183, 188, 191, 199, 202, 203, 213, 220, 221, 223, 245, 252, 253, 256, 266, 267, 272, 277, 285, 288, 292, 323, 339, 339, 350, 358, 359, 372, 385, 387, 411, 420, 449, 456, 466, 469, 490, 520, 520, 528, 529, 543, 543, 545, 587, 605, 612, 618, 620, 625, 653, 659, 689, 735, 786, 814, 825, 846], "ζ = 1": [28, 36, 46, 47, 77, 80, 89, 101, 109, 115, 118, 120, 123, 128, 150, 151, 155, 160, 165, 171, 178, 185, 190, 194, 198, 199, 203, 215, 235, 244, 256, 256, 259, 264, 265, 275, 282, 283, 290, 296, 297, 298, 319, 328, 336, 349, 378, 381, 386, 397, 410, 410, 439, 450, 469, 494, 500, 510, 517, 521, 521, 538, 544, 553, 556, 563, 594, 627, 632, 634, 665, 667, 720, 722, 790, 806, 829, 849]}, "(0, 0, ζ)": {"ζ = 0": [0, 0, 0, 62, 64, 79, 97, 102, 110, 115, 115, 121, 122, 139, 150, 155, 158, 160, 161, 166, 168, 185, 186, 188, 188, 211, 214, 219, 224, 232, 240, 245, 262, 269, 272, 275, 276, 276, 286, 292, 297, 310, 326, 327, 341, 351, 383, 386, 387, 399, 410, 426, 439, 445, 471, 498, 501, 504, 520, 523, 526, 535, 536, 552, 572, 606, 611, 627, 630, 635, 662, 671, 686, 720, 789, 806, 816, 849], "ζ = 1/4": [41, 46, 72, 75, 81, 86, 89, 99, 109, 117, 120, 122, 128, 136, 138, 142, 143, 150, 162, 163, 166, 177, 177, 190, 200, 214, 215, 217, 224, 227, 248, 254, 257, 259, 264, 272, 277, 283, 292, 296, 309, 314, 327, 328, 340, 351, 371, 386, 389, 394, 417, 423, 430, 433, 478, 480, 502, 506, 522, 523, 525, 535, 549, 558, 573, 596, 606, 625, 640, 641, 661, 682, 683, 719, 792, 812, 813, 842], "ζ = 1/2": [65, 65, 79, 79, 92, 92, 96, 96, 104, 104, 117, 117, 128, 128, 140, 140, 141, 141, 171, 171, 174, 174, 196, 196, 200, 200, 216, 216, 220, 220, 240, 240, 250, 250, 272, 272, 284, 284, 299, 299, 313, 313, 335, 335, 344, 344, 374, 374, 386, 386, 409, 409, 435, 435, 474, 474, 502, 502, 516, 516, 533, 533, 563, 563, 585, 585, 608, 608, 649, 649, 665, 665, 704, 704, 801, 801, 827, 827]}}, "density_of_states": {"bin_width_cm-1": 50, "percent_of_modes": [1, 9, 12, 9, 10, 11, 6, 6, 5, 4, 8, 4, 5, 3, 2, 1, 4, 0]}, "mean_frequency_cm-1": 347, "mean_frequency_by_element_cm-1": {"Zn": 179, "Mn": 186, "Ta": 176, "O": 452}, "debye_temperature_of_the_mean_frequency_K": 665, "widest_gap_cm-1": 49, "branch_groups": [{"branches": 74, "range_cm-1": [0, 737], "kinetic_energy_percent": {"O": 60, "Zn": 16, "Ta": 16}}, {"branches": 4, "range_cm-1": [786, 850], "kinetic_energy_percent": {"O": 96}}], "zero_point_energy_meV_per_atom": 64.5, "vibrational_free_energy_meV_per_atom": {"50 K": 64, "100 K": 62, "200 K": 52, "298 K": 35, "600 K": -56, "1000 K": -232}, "vibrational_entropy_J_per_K_mol_atoms": {"50 K": 1.6, "100 K": 5.5, "200 K": 13.9, "298 K": 20.8, "600 K": 35.9, "1000 K": 48.0}, "isochoric_heat_capacity_J_per_K_mol_atoms": {"50 K": 3.4, "100 K": 8.6, "200 K": 15.6, "298 K": 19.3, "600 K": 23.2, "1000 K": 24.3}, "isochoric_specific_heat_at_298_K_J_per_g_K": 0.371, "mean_on_site_force_constant_N_per_m": {"Zn": 161, "Mn": 127, "Ta": 547, "O": 226}, "rms_displacement_along_one_axis_at_298_K_Å": {"Zn": 0.088, "Mn": 0.081, "Ta": 0.065, "O": 0.083}, "rms_displacement_along_one_axis_at_0_K_Å": {"Zn": 0.043, "Mn": 0.044, "Ta": 0.028, "O": 0.055}, "rms_displacement_by_axis_at_298_K_Å": {"Zn": {"a": 0.107, "b": 0.073, "c": 0.079}, "Mn": {"a": 0.082, "b": 0.083, "c": 0.078}, "Ta": {"a": 0.068, "b": 0.066, "c": 0.061}, "O": {"a": 0.087, "b": 0.081, "c": 0.08}}}, "structure": {"cell": {"a": 19.35, "b": 5.911, "c": 5.243, "beta": 90.22}, "sites": [["Zn", "8f", 0.22, 0.1522, 0.2341], ["Mn", "4e", 0, 0.156, 0.25], ["Ta", "8f", 0.1173, 0.3404, 0.7339], ["O", "8f", 0.0609, 0.1254, 0.5935], ["O", "8f", 0.0718, 0.3908, 0.0656], ["O", "8f", 0.1805, 0.396, 0.4354], ["O", "8f", 0.1941, 0.1466, 0.8649]], "relaxed_in": "r²SCAN+U (U = 1.7 eV on Mn)", "starting_structure": "a measured one from the Crystallography Open Database"}, "ground_state": {"method": "r²SCAN+U", "program": "dft", "energy_above_hull_meV_per_atom": 8, "magnetic_order": "antiferromagnetic"}, "notes_on_the_results": {"notes": ["The optical frequencies at Γ are without the shift of the longitudinal modes, which takes none above the highest.", "The zone's boundary is listed only where a wave doubles the cell. The softest mode there has 58% of its kinetic energy on Ta, 17% on O, 14% on Zn and 11% on Mn, and moves the atoms mostly along b.", "The forces are those of its calculated antiferromagnetic order at 0 K."]}, "run_times": {"this_property": ["r²SCAN+U single point, 262 runs (spin-polarised): from 31 s (26 atoms, 96 k-points) to 4.9 min (104 atoms, 24 k-points) on 16 vCPUs, summing to 7.1 h.", "PBEsol+U single point, 2 runs (26 atoms, spin-polarised): 37 s (36 k-points) and 66 s (128 k-points) on 4 vCPUs.", "PBEsol+U relaxation (26 atoms, 36 k-points, spin-polarised, 6 steps): 42 s on 4 vCPUs (AMD EPYC 9R45).", "PBEsol+U single point with band energies, 3 runs (26 atoms, 128 k-points, spin-polarised): from 90 s (bands at 15 k-points) to 8.5 min (bands at 74 k-points) on 4 vCPUs, summing to 14 min.", "PBEsol+U DFPT permittivity and Born charges with their ground state (26 atoms, 36 k-points, 240-point k-mesh for the field's response in a reduced basis, spin-polarised): 4.8 min on 32 vCPUs (Intel Xeon).", "phonopy, phonon spectrum and thermal properties from given force constants (26 atoms): 11 s on 4 vCPUs (AMD EPYC).", "phonopy, phonon density of states from given force constants (26 atoms): 6 s on 4 vCPUs (AMD EPYC).", "phonopy, phonon dispersion from given force constants (26 atoms): 2 s on 4 vCPUs (AMD EPYC).", "Together these used 118 vCPU-hours."]}}